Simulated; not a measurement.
{"formula": "Ca2CoF6", "space_group": "P2_1/c", "property": "electric field gradients and quadrupole couplings", "method": {"name": "r²SCAN+U (U = 2.3 eV on Co)", "program": "dft", "known_error": "In our tests on 74 crystals, none a known magnet or with a U, 83 quadrupole couplings lay typically 10% from the measured ones, but small ones can be far off, and in four salts with nearly degenerate d orbitals Fe's Mössbauer splittings were mostly 1.6 to 3 times too large."}, "notes": ["The gradients are for atoms at rest. Vzz is the tensor's principal value of largest size. A coupling is the size of eQVzz/h, for the isotope's tabulated quadrupole moment Q (Stone, IAEA, INDC(NDS)-0833, 2021). A site's number counts its element's sites in the structure's order.", "The gradients are those of the magnetic state, whose order, uneven filling of the orbitals or slight distortion can give a site a gradient or an asymmetry that the structure's symmetry forbids. Where it makes a site's atoms differ, the largest is given. An NQR line leaves out the hyperfine field of that order, which would split it.", "The remaining notes are on the crystal's structure and ground state.", "In our tests on five chlorides and bromides, the gap in r²SCAN with a U was up to 1.5 eV too narrow. We have tested no fluoride, whose gap may be several eV too narrow.", "r²SCAN+U can choose the wrong magnetic order, or give one to a crystal that really has none."], "caution": "Some of these results are doubtful; see the notes after them.", "structure": {"cell": {"a": 5.475, "b": 5.779, "c": 8.929, "beta": 118.87}, "sites": [["Ca", "4e", 0.3101, 0.0899, 0.7668], ["Co", "2a", 0, 0, 0], ["F", "4e", 0.0595, 0.085, 0.231], ["F", "4e", 0.2628, 0.7192, 0.0972], ["F", "4e", 0.3577, 0.1741, 0.056]], "relaxed_in": "r²SCAN+U (U = 2.3 eV on Co)", "starting_structure": "a calculated one from the Alexandria database"}, "values": {"sites": {"Ca": {"Vzz_1e21_V_per_m2": 2.7, "asymmetry": 0.64, "isotope": "43Ca", "quadrupole_coupling_size_MHz": 2.66, "highest_NQR_line_MHz": 0.546}, "Co": {"Vzz_1e21_V_per_m2": 10.3, "asymmetry": 0.67, "Vzz_axis": "at 66° to its shortest bond (to F)", "isotope": "59Co", "quadrupole_coupling_size_MHz": 105, "highest_NQR_line_MHz": 21.4}, "F1": {"Vzz_1e21_V_per_m2": -4.18, "asymmetry": 0.86}, "F2": {"Vzz_1e21_V_per_m2": 4.89, "asymmetry": 0.71}, "F3": {"Vzz_1e21_V_per_m2": 2.74, "asymmetry": 0.98}}}, "ground_state": {"method": "r²SCAN+U", "program": "dft", "energy_above_hull_meV_per_atom": 81, "magnetic_order": "ferromagnetic", "kind_of_order_is_decided_in_this_method": false}, "notes_on_the_results": {"notes": ["By Löwdin's projections, Co's d orbitals hold 7.20 electrons, and dxy + dx²−y² − (dxz + dyz)/2 − dz² is +0.33, with z along the axis of Vzz. These counts move charge from anions to cations, so they compare only between sites with like neighbours, and to about 0.03 electron. A positive imbalance makes Vzz more positive, but uneven p orbitals, which aren't counted, often outweigh it.", "Where the asymmetry is near 1, Vzz's sign and axis say little.", "The remaining notes are on the crystal's structure and ground state.", "The magnetic order is undecided, since the lowest states are too close to rank with confidence.", "The electrons with a U may settle in several states, and this is the lowest that a search found in this cell."]}, "run_times": {"this_property": ["r²SCAN+U single point with electric field gradients (18 atoms, 180 k-points, spin-polarised): 36 s on 16 vCPUs (AMD EPYC).", "r²SCAN+U single point (18 atoms, 180 k-points, spin-polarised): 60 s on 16 vCPUs (AMD EPYC).", "Together these used 26 vCPU-minutes."]}}